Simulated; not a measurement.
{"material": "amorphous Hf₈₈Mg₁₂ oxide", "family": "amorphous high-κ oxides", "design": {"base": "Hf", "second": "Mg", "second_percent": 12, "third": null, "third_percent": 0, "fourth": null, "fourth_percent": 0, "nitrogen": 0}, "nominal_atomic_percent": {"Hf": 30.56, "Mg": 4.17, "O": 65.28}, "method": "The learned potential PET-MAD-S 1.6 cooled 6 melts of about 99 atoms (starting temperature 4300 to 4500 K) at 96 to 890 K/ps, with its pressure corrected to DFT's, to 45% of their starting temperature, and then to 300 K in a few ps. r²SCAN+rVV10 then relaxed each glass's atoms and volume at 0 K. Springs kept the hot anions from pairing. So fast a quench leaves more disorder than a real glass has, and the composition may really crystallise or unmix. VASP then calculated the cells in r²SCAN+rVV10 at one k-point, without spin. A cell counts as relaxed if no force is over 0.15 eV/Å. A learned potential proposes how the ions follow a strain or a field, and directions in which it slides are pinned. That can leave one cell's modulus a fifth too high. The moduli are Voigt's averages, an upper bound. Neighbours are counted within 1.32 times the cation's usual distance to its three nearest anions, and their means are over the cations. The mean bond length averages each kind of bond's median. The formation energy is from the elements' crystals and molecules, whose runs had their own cutoff and k-meshes, with no correction. The electrons' responses are plain r²SCAN's. The spectrum is of independent electrons on a finer mesh, with the empty bands raised by HSE06's shift. Tauc's line is fitted where α is 30,000 to 200,000 per cm, and no gap is given where it ends well below the cells' lowest transitions. The index is at 633 nm, from ε∞ in a finite field, with that spectrum's dispersion.", "check_against_measurements": {"summary": "Against measurements on dense films and bulk glasses of oxides and oxynitrides, this method's mean error, and its root-mean-square error in a change, were: density 1% low and 5% (45 cases); Young's modulus 18% low and 21% (29 cases); index 1% high and 3% (34 cases); dielectric constant κ 3% low and 37% (76 cases); Tauc gap 13% low and 23% (31 cases, and 1 with no value). Over amorphous materials of all sorts, they were 1% high and 2% for 50 bond lengths, and 1% high and 13% for 53 coordination numbers. No formation energy or thermal conductivity was compared.", "properties": {"density": {"bar": "met", "least_change_taken_as_resolved": "12%"}, "Young's modulus": {"bar": "missed, with an error in a change of 21% (23% among films), against a bar of 11% and 64% for predicting no change", "least_change_taken_as_resolved": "26%"}, "refractive index": {"bar": "missed, with an error in a change of 4.1% among films, against a bar of 3.5% and 19% for predicting no change", "least_change_taken_as_resolved": "7%"}, "dielectric constant κ": {"bar": "missed, with an error in a change of 37% (45% among films), against a bar of 15% and 90% for predicting no change", "least_change_taken_as_resolved": "57%"}, "Tauc gap": {"bar": "missed, with an error in a change of 23%, against a bar of 9% and 39% for predicting no change", "least_change_taken_as_resolved": "26%"}, "mean bond length": {"bar": "missed, with an error in a change of 2.7% among films, against a bar of 2% and 22% for predicting no change", "least_change_taken_as_resolved": "4%"}, "mean coordination number": {"bar": "missed, with an error in a change of 13% (15% among films), against a bar of 10% and 69% for predicting no change", "least_change_taken_as_resolved": "17%"}}}, "density_g_per_cm3": {"mean": 8.929, "standard_error": 0.074, "cells": 6}, "youngs_modulus_gpa": {"mean": 145.697, "standard_error": 6.64, "cells": 6}, "refractive_index": {"mean": 2.062, "standard_error": 0.009, "cells": 4}, "static_dielectric_constant": {"mean": 18.32, "standard_error": 0.901, "cells": 4}, "tauc_gap_ev": {"mean": 5.504, "standard_error": 0.046, "cells": 4}, "mean_coordination": {"mean": 6.17, "standard_error": 0.084, "cells": 6}, "mean_bond_length_angstrom": {"mean": 2.098, "standard_error": 0.006, "cells": 6}, "formation_energy_ev_per_atom": {"mean": -3.656, "standard_error": 0.005, "cells": 6}, "reuss_lower_bound_on_youngs_modulus_gpa": 128.598, "neighbours": {"Hf": {"O": {"number": 6.298, "median_distance_angstrom": 2.103}}, "Mg": {"O": {"number": 5.24, "median_distance_angstrom": 2.056}}, "O": {"Hf": {"number": 2.946, "median_distance_angstrom": 2.103}, "Mg": {"number": 0.339, "median_distance_angstrom": 2.056}}}, "spectrum": {"note": "Near and below the gap it includes the defect states that so fast a quench leaves.", "photon_energy_ev": [4.5, 5.0, 5.5, 6.0, 6.5, 7.0, 7.5, 8.0, 8.5], "epsilon_2": [0.0, 0.0, 0.029, 0.351, 1.288, 2.715, 4.183, 5.085, 5.346]}, "notes_on_the_results": {"remarks": ["2 of the 6 melts showed Bragg peaks at first, and ended amorphous only when cooled again, faster.", "HSE06's highest filled and lowest empty levels at Γ, which may be a defect's, lie 5.24, 5.16, 5.41, 5.60 eV apart in the cells. It puts the six levels on each side of the gap 1.10 eV further apart, on average, than r²SCAN does.", "Tauc's line is fitted to the cells' mean r²SCAN spectrum of independent electrons, raised by that much, where α is 30,000 to 200,000 cm⁻¹. α first reaches 10,000 cm⁻¹ at 5.70 eV and 100,000 cm⁻¹ at 6.30 eV.", "The cells' own indices are 2.080, 2.050, 2.044, 2.074, and those cells' mean density is 9.001 g/cm³."]}, "run_times": ["melt and quench on the learned potential PET-MAD-S 1.6 (with VASP's single points, to correct its pressure), 6 runs (98 to 101 atoms): 4,828 to 11,473 s each on 4 vCPUs (AMD EPYC).", "r²SCAN+rVV10 relaxation in VASP, 6 runs (98 to 101 atoms): 260 to 1,437 s each on 16 vCPUs (AMD EPYC, Intel Xeon).", "r²SCAN response to a field in VASP, 4 runs (98 to 101 atoms): 741 to 1,933 s each on 16 vCPUs (AMD EPYC, Intel Xeon).", "r²SCAN+rVV10 force constants in VASP, 4 runs (98 to 101 atoms): 508 to 919 s each on 16 vCPUs (AMD EPYC).", "r²SCAN+rVV10 elastic constants in VASP, 6 runs (98 to 101 atoms): 874 to 1,137 s each on 16 vCPUs (AMD EPYC, Intel Xeon).", "HSE06 levels in VASP, 4 runs (98 to 101 atoms): 220 to 315 s each on 16 vCPUs (AMD EPYC).", "r²SCAN optical spectrum in VASP, 4 runs (98 to 101 atoms): 476 to 758 s each on 16 vCPUs (AMD EPYC)."]}